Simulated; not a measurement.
{"title": "SiH₃CH₃(g) → SiH₂CH₃* + H*, at neighbouring atoms of two dimers in one row (bare Ge and bare Sn) on Ge(001)-2×1", "sort": "dissociative adsorption", "process": "epitaxy on Ge from the vapour, or its doping, pretreatment or contamination", "equation": "SiH₃CH₃(g) → SiH₂CH₃* + H*", "surface": "Ge(001)-2×1: rows of dimers, eight to a cell. It is clean. The site is neighbouring atoms of two dimers in one row (Ge and Sn), which are bare. In the equation, * marks a group on the surface.", "molecules": ["methylsilane"], "series": [{"series": "dissociative adsorption, as the site's atoms change (reaction: SiH₃CH₃(g) → SiH₂CH₃* + H*; crystal: Ge; face: (001)-2×1; cover of the other sites: none; site: neighbouring atoms of two dimers in one row)", "what_changes": "the site's atoms", "here": "at neighbouring atoms of two dimers in one row (bare Ge and bare Sn)"}, {"series": "dissociative adsorption, as the reaction changes (crystal: Ge; face: (001)-2×1; cover of the other sites: none; at neighbouring atoms of two dimers in one row (bare Ge and bare Sn))", "what_changes": "the reaction", "here": "SiH₃CH₃(g) → SiH₂CH₃* + H*"}, {"series": "dissociative adsorption, as the site changes (reaction: SiH₃CH₃(g) → SiH₂CH₃* + H*; crystal: Ge; face: (001)-2×1; cover of the other sites: none; site's atoms: Ge and Sn)", "what_changes": "the site", "here": "at neighbouring atoms of two dimers in one row (bare Ge and bare Sn)"}], "method": {"slab": "The slab has 7 atomic layers, and was built at the bulk's r²SCAN+rVV10 lattice constants. Its lowest two layers are held, as is the underside's ending of H. The top's reconstruction and cover were chosen, and weren't tested against others. For this record DFT relaxed all but the 64 held atoms of the slab's 144 (SnGe₁₁₁H₃₂), in a periodic cell of 16.00 by 16.00 Å at 90° (2.56 nm²) that is 27.5 Å high.", "dft": "Plane-wave PAW DFT in our DFT code, with a cutoff of 510 eV (around which the plane waves fade out), the single k-point (0.25, 0.25), Gaussian smearing of 0.02 eV and a dipole correction. Each gas is one molecule in a box, at the same cutoff. Structures were converged on r²SCAN+rVV10's own forces, to 0.03 eV/Å unless a doubt says otherwise, by our optimiser, in which a learned potential only chooses the next point. Each energy is then a single point with a search for lower electronic states, magnetic ones included. The values in HSE06-D3(BJ), rev-vdW-DF2 and RPBE are such single points on r²SCAN+rVV10's structures, and not those methods' own minima or saddles. RPBE has no dispersion term, so can put a state that dispersion binds, as it does a large adsorbed molecule, far too high.", "search": "Paths were searched with the potential PET-MAD (PET-MAD-S 1.6, learned from r²SCAN without spin), with D3(BJ) added. From 2 choices of reacting atoms it relaxed 135 poses with the bonds half made, tried to climb from 21 of them to saddles, and drove the bonds from 10 other starts, and found 21 paths, repeats included. The choices were of these sorts: SiH₂CH₃ goes to the Ge atom and H to the Sn atom; SiH₂CH₃ goes to the Sn atom and H to the Ge atom. 6 of the lowest paths were then tried in DFT. The record gives one that runs downhill from the gas if there is one, and otherwise the lowest, preferring those without side reactions. Each saddle has a negative curvature in DFT, and was followed down on both sides. A lower path, or another reaction altogether, may exist. Any barrier between the gas and the path's start wasn't searched for in DFT.", "zero_point_terms": "They are harmonic, from the vibrations of 15 atoms at and around the reacting bonds, with all the others held. Each is for r²SCAN+rVV10's own states, and needn't suit a method whose value is between others.", "warnings": "The optimiser's points go through the program's interface for dynamics, which can warn of a trajectory's energy whenever the search jumps to an unrelated structure. A real change of electronic state at a given structure shows against its single point, and is then listed as a doubt."}, "known_errors": ["This sort of step missed our check against measurements. Against 3 measured activation energies of hydrides' and HCl's sticking on Si(001) and Ge(001), with zero-point terms added and the lowest of our mechanisms for each, r²SCAN+rVV10 was off by 0.33 eV on average (98% of their mean size), and too low in each. On the same structures the error was 0.26 eV (77%) in HSE06-D3(BJ), 0.21 eV (62%) in rev-vdW-DF2, 0.19 eV (57%) in RPBE. An apparent activation energy of sticking is only a rough measure of the saddle's energy from the gas.", "In 94 random steps of this kind, a second search with two to four times the tries found a path more than 0.1 eV lower, or one with no barrier, in 6, where barriers averaged 1.0 eV. Six slower ones hadn't ended, and neither search can find a mechanism that wasn't among its routes.", "On our structures, mostly of non-metals, VASP's single points repeated 133 of r²SCAN+rVV10's barriers to 0.008 eV on average (1% of their mean size), and 159 reaction energies to 0.012 eV (1%). A finer k-mesh moved such values by under 0.01 eV on average (under 1%), and by 0.17 eV at most.", "Energies are electronic ones, extrapolated to no smearing, with no zero-point, thermal or entropy terms and no spin–orbit coupling. They hold for this slab and coverage, and the slab's size wasn't varied for this case."], "reacting_bonds": {"site_and_mechanism": "SiH₂CH₃ goes to the Sn atom and H to the Ge atom", "bonds_to_form": ["Si145–Sn15", "H150–Ge11"], "bonds_to_break": ["Si145–H150"]}, "outcome": "One saddle was found on the path.", "values": [{"quantity": "barrier", "definition": "The energy of the saddle less that of the adsorbed complex. The path itself starts 0.04 eV above the latter, and no barrier between those two was calculated.", "eV": {"r²SCAN+rVV10": 0.78, "HSE06-D3(BJ)": 0.93, "rev-vdW-DF2": 0.78, "RPBE": 0.63}, "agreement": "The slab's 3 methods with dispersion span 0.15 eV, or 19% of r²SCAN+rVV10's value.", "zero_point_term_to_add_eV": {"r²SCAN+rVV10": -0.07}}, {"quantity": "saddle's energy from the gas", "definition": "The energy of the saddle less that of the reactants apart. It's negative where the saddle lies below the gas's level.", "eV": {"r²SCAN+rVV10": 0.28, "HSE06-D3(BJ)": 0.3, "rev-vdW-DF2": 0.41, "RPBE": 0.92}, "agreement": "The slab's 3 methods with dispersion agree on the sign, and span 0.13 eV, or 46% of r²SCAN+rVV10's value. RPBE, without dispersion, has the same sign as r²SCAN+rVV10.", "zero_point_term_to_add_eV": {"r²SCAN+rVV10": -0.05}}, {"quantity": "reverse barrier", "definition": "The energy of the saddle less that of the path's end.", "eV": {"r²SCAN+rVV10": 1.34, "HSE06-D3(BJ)": 1.41, "rev-vdW-DF2": 1.13, "RPBE": 1.18}, "agreement": "The slab's 3 methods with dispersion span 0.28 eV, or 21% of r²SCAN+rVV10's value.", "zero_point_term_to_add_eV": {"r²SCAN+rVV10": -0.07}}, {"quantity": "largest rise", "definition": "Each method's own largest rise from one state to a later one, between the reactants and the products, among the states that it calculated. In r²SCAN+rVV10 it's from the adsorbed complex to the saddle.", "eV": {"r²SCAN+rVV10": 0.78, "HSE06-D3(BJ)": 0.93, "rev-vdW-DF2": 0.78, "RPBE": 0.92}, "agreement": "The slab's 3 methods with dispersion span 0.15 eV, or 19% of r²SCAN+rVV10's value.", "zero_point_term_to_add_eV": {"r²SCAN+rVV10": -0.07}}, {"quantity": "adsorption energy", "definition": "The energy of the adsorbed complex less that of the reactants apart. It's negative where the gas binds, before it reacts. Only places near the reacting sites were searched.", "eV": {"r²SCAN+rVV10": -0.49, "HSE06-D3(BJ)": -0.64, "rev-vdW-DF2": -0.37, "RPBE": 0.29}, "agreement": "The slab's 3 methods with dispersion agree on the sign, and span 0.27 eV, or 55% of r²SCAN+rVV10's value. RPBE, without dispersion, has the opposite sign to r²SCAN+rVV10.", "zero_point_term_to_add_eV": {"r²SCAN+rVV10": 0.02}}, {"quantity": "reaction energy", "definition": "The energy of the path's end less that of the reactants apart. It's negative where the step releases energy. The product is the minimum in which this path ends, and may not be the lowest.", "eV": {"r²SCAN+rVV10": -1.06, "HSE06-D3(BJ)": -1.12, "rev-vdW-DF2": -0.72, "RPBE": -0.26}, "agreement": "The slab's 3 methods with dispersion agree on the sign, and span 0.40 eV, or 38% of r²SCAN+rVV10's value. RPBE, without dispersion, has the same sign as r²SCAN+rVV10.", "zero_point_term_to_add_eV": {"r²SCAN+rVV10": 0.02}}], "rate_constants": {"about": "log₁₀ of rates in s⁻¹ over one saddle at one site, by harmonic transition-state theory. Each takes its method's energies, and r²SCAN+rVV10's quantum vibrations of the atoms that the zero-point terms cover, with those under 50 cm⁻¹ raised to that. The spread is that of the methods with dispersion. It isn't the whole error, since tunnelling, other paths, anharmonic motion and the other atoms' entropy are left out. None is given where a barrier is too low for the theory, or from a molecule that the method binds by under 3kT. They haven't been checked against measurements, and aren't rates of growth or etching.", "tables": [{"of": "From the gas over the saddle. It's for a free site and an ideal gas at 1 Torr, and holds while adsorbed molecules mostly desorb again. None is given where they would mostly fill the site.", "rates": [{"celsius": 300, "log10_per_second": {"r²SCAN+rVV10": -0.6, "HSE06-D3(BJ)": -0.7, "rev-vdW-DF2": -1.7, "RPBE": -6.2}, "spread_in_decades": 1.1}, {"celsius": 400, "log10_per_second": {"r²SCAN+rVV10": -0.2, "HSE06-D3(BJ)": -0.3, "rev-vdW-DF2": -1.1, "RPBE": -4.9}, "spread_in_decades": 0.9}, {"celsius": 500, "log10_per_second": {"r²SCAN+rVV10": 0.1, "HSE06-D3(BJ)": 0.1, "rev-vdW-DF2": -0.7, "RPBE": -4.0}, "spread_in_decades": 0.8}]}, {"of": "From the adsorbed complex over the saddle. The molecule can desorb instead, so this doesn't rank gases by how readily they react.", "rates": [{"celsius": 300, "log10_per_second": {"r²SCAN+rVV10": 6.2, "HSE06-D3(BJ)": 4.8, "rev-vdW-DF2": 6.1, "RPBE": null}, "spread_in_decades": 1.4}, {"celsius": 400, "log10_per_second": {"r²SCAN+rVV10": 7.1, "HSE06-D3(BJ)": 6.0, "rev-vdW-DF2": 7.1, "RPBE": null}, "spread_in_decades": 1.1}, {"celsius": 500, "log10_per_second": {"r²SCAN+rVV10": 7.8, "HSE06-D3(BJ)": 6.8, "rev-vdW-DF2": 7.8, "RPBE": null}, "spread_in_decades": 1.0}]}, {"of": "Backwards from the path's end over the saddle.", "rates": [{"celsius": 300, "log10_per_second": {"r²SCAN+rVV10": 1.6, "HSE06-D3(BJ)": 1.0, "rev-vdW-DF2": 3.5, "RPBE": 3.0}, "spread_in_decades": 2.5}, {"celsius": 400, "log10_per_second": {"r²SCAN+rVV10": 3.3, "HSE06-D3(BJ)": 2.7, "rev-vdW-DF2": 4.9, "RPBE": 4.5}, "spread_in_decades": 2.2}, {"celsius": 500, "log10_per_second": {"r²SCAN+rVV10": 4.6, "HSE06-D3(BJ)": 4.1, "rev-vdW-DF2": 5.9, "RPBE": 5.6}, "spread_in_decades": 1.8}]}]}, "states": {"about": "All of these are r²SCAN+rVV10's, unless a key names another method. An atom's number is its place in the cell, and a bonded neighbour is any atom within about 1.3 times the sum of the covalent radii, which at a saddle can be a mere contact. Energies count from the surface before the step, with any arriving gas far away. An imaginary wavenumber is from DFT's curvature along a direction that the optimiser's model gave, so its size is a lower limit. Stiff vibrations are the harmonic ones above 1300 cm⁻¹, of the atoms around the reacting bonds alone. Bader's charges are left out where their basins were doubtful, and on a slab with covalent bonds between like atoms, where their signs can mislead. Löwdin's are on another scale, and are too positive by the electrons that their orbitals miss, as their mean shows. A slab's gap and edges are those of the whole thin slab at its k-points, surface states and underside included, so they aren't the material's own. Those points omit Γ, so they can overstate even the slab's gap, and serve only to compare states. Where a molecule has no bound empty level, its LUMO is a state of its box. The dipole is the whole cell's, and is positive where its positive end is on top.", "in_order": [{"state": "the surface before the step", "is": "a minimum", "bonded_neighbours_Å": {"Ge11": "Ge23 2.43, Ge27 2.43, Ge12 2.53", "Sn15": "Ge31 2.72, Ge27 2.72, Ge16 2.75"}, "loewdin_charges_e": {"Ge11": 0.2, "Sn15": 0.09, "mean of all atoms": 0.03}, "gap_eV": {"r²SCAN+rVV10": 0.73, "HSE06-D3(BJ)": 1.08}, "band_edges_from_the_vacuum_eV": {"r²SCAN+rVV10": {"highest_filled": -5.12, "lowest_empty": -4.38}, "HSE06-D3(BJ)": {"highest_filled": -5.21, "lowest_empty": -4.13}}, "dipole_e_Å": -0.07}, {"state": "the arriving gas", "is": "a molecule of SiCH₆", "lengths_Å": {"Si145–H150": 1.48}, "stiff_vibrations_per_cm": [1457, 1458, 2216, 2217, 2221, 3039, 3117, 3118], "bonded_neighbours_Å": {"Si145": "H152 1.48, H151 1.48, H150 1.48, C146 1.87", "H150": "Si145 1.48"}, "loewdin_charges_e": {"Si145": 0.74, "H150": -0.1, "mean of all atoms": 0.04}, "homo_lumo_gap_eV": {"r²SCAN+rVV10": 8.06, "HSE06-D3(BJ)": 8.33}}, {"state": "the adsorbed complex", "is": "a minimum off the path, the lowest that was found with the gas whole, which may lie at another site", "energy_eV": -0.49, "lengths_Å": {"Si145–H150": 1.48, "H151–Ge11": 1.93, "Si145–Ge11": 3.06}, "stiff_vibrations_per_cm": [1442, 1444, 1794, 2233, 2254, 3027, 3110, 3119], "bonded_neighbours_Å": {"Ge11": "H151 1.93, Ge23 2.46, Ge27 2.46, Ge12 2.57", "Si145": "H152 1.48, H150 1.48, H151 1.55, C146 1.85", "H150": "Si145 1.48", "H151": "Si145 1.55, Ge11 1.93"}, "loewdin_charges_e": {"Ge11": 0.19, "Si145": 0.8, "H150": -0.07, "H151": -0.08, "mean of all atoms": 0.03}, "gap_eV": {"r²SCAN+rVV10": 0.73, "HSE06-D3(BJ)": 1.08}, "dipole_e_Å": 0.24, "other_bonds_since_the_reactants": "Ge11–H151 formed"}, {"state": "the path's start", "is": "a minimum", "energy_eV": -0.45, "lengths_Å": {"Si145–Sn15": 4.26, "H150–Ge11": 1.93, "Si145–H150": 1.54}}, {"state": "the saddle", "is": "a saddle", "energy_eV": 0.28, "lengths_Å": {"Si145–Sn15": 3.0, "H150–Ge11": 1.76, "Si145–H150": 1.76}, "angles_deg": {"H150–Si145–Sn15": 72, "Si145–H150–Ge11": 175}, "imaginary_wavenumber_per_cm": 340, "stiff_vibrations_per_cm": [1349, 1441, 1444, 2155, 2175, 3021, 3101, 3108], "bonded_neighbours_Å": {"Ge11": "H150 1.76, Ge27 2.43, Ge23 2.50, Ge12 2.58", "Sn15": "Ge27 2.62, Ge16 2.70, Ge31 2.71, Si145 3.00", "Si145": "H151 1.49, H152 1.49, H150 1.76, C146 1.87, Sn15 3.00", "H150": "Ge11 1.76, Si145 1.76"}, "loewdin_charges_e": {"Ge11": 0.12, "Sn15": 0.12, "Si145": 0.68, "H150": -0.09, "mean of all atoms": 0.03}, "gap_eV": {"r²SCAN+rVV10": 0.75, "HSE06-D3(BJ)": 1.1}, "dipole_e_Å": 0.01}, {"state": "the path's end", "is": "a minimum", "energy_eV": -1.06, "lengths_Å": {"Si145–Sn15": 2.58, "H150–Ge11": 1.55, "Si145–H150": 4.3}, "stiff_vibrations_per_cm": [1445, 1448, 2014, 2202, 2215, 3015, 3093, 3101], "bonded_neighbours_Å": {"Ge11": "H150 1.55, Ge27 2.44, Ge23 2.45, Ge12 2.58", "Sn15": "Si145 2.58, Ge27 2.62, Ge31 2.63, Ge16 2.68", "Si145": "H152 1.48, H151 1.49, C146 1.87, Sn15 2.58", "H150": "Ge11 1.55"}, "loewdin_charges_e": {"Ge11": 0.06, "Sn15": 0.2, "Si145": 0.59, "H150": -0.03, "mean of all atoms": 0.03}, "gap_eV": {"r²SCAN+rVV10": 0.73, "HSE06-D3(BJ)": 1.08}, "dipole_e_Å": 0.06}]}, "structures": {"about": "Positions in Å of the reacting groups and the atoms that hold them, with the vacuum along +z. The slab is periodic in its plane, so two bonded atoms may be printed a cell apart. The minima and saddles are r²SCAN+rVV10's.", "the path's start": "Ge11 8.93 7.97 14.99; Ge12 11.38 7.99 15.76; Sn15 8.56 12.03 15.97; Ge16 11.10 12.00 14.97; Ge23 8.10 5.85 14.09; Ge27 8.07 10.10 14.13; Ge31 8.07 13.94 14.11; Si145 7.97 8.38 18.07; C146 6.35 9.24 18.30; H147 6.23 10.05 17.58; H148 5.51 8.55 18.18; H149 6.29 9.67 19.31; H150 7.99 7.79 16.65; H151 9.14 9.27 18.16; H152 8.16 7.19 18.94", "the saddle": "Ge11 8.90 8.11 15.20; Ge12 11.41 8.04 15.77; Sn15 8.62 11.81 15.70; Ge16 11.20 11.98 14.93; Ge23 8.08 5.95 14.24; Ge27 8.10 9.99 13.89; Ge31 8.04 13.97 14.18; Si145 7.90 10.00 17.99; C146 6.05 9.95 17.76; H147 5.67 10.87 17.31; H148 5.76 9.12 17.11; H149 5.57 9.80 18.73; H150 8.41 9.00 16.63; H151 8.31 11.16 18.83; H152 8.39 8.85 18.80", "the path's end": "Ge11 8.80 7.94 15.36; Ge12 11.35 7.99 15.79; Sn15 8.67 12.00 15.52; Ge16 11.29 11.99 14.95; Ge23 8.12 5.94 14.14; Ge27 8.06 9.89 14.09; Ge31 8.04 14.08 14.04; Si145 7.64 12.11 17.88; C146 5.78 12.10 17.66; H147 5.46 12.94 17.05; H148 5.46 11.17 17.18; H149 5.28 12.17 18.63; H150 8.08 7.99 16.73; H151 8.10 13.36 18.54; H152 8.11 10.95 18.68"}, "run_times": ["relaxations with the learned potential PET-MAD and D3(BJ) (144 atoms): 47 s on 8 vCPUs (AMD EPYC).", "r²SCAN+rVV10 relaxation in our DFT code, with the learned potential PET-MAD choosing the steps, 8 runs (144 to 154 atoms): 130 to 2,088 s each on 16 vCPUs (AMD EPYC, Intel Xeon).", "r²SCAN+rVV10 single point in our DFT code, with a search for lower electronic states, 10 runs (144 to 152 atoms): 250 to 1,379 s each on 16 vCPUs (AMD EPYC, Intel Xeon).", "search for the step's paths with the learned potential PET-MAD and D3(BJ) (152 atoms): 4,093 s on 16 vCPUs (Intel Xeon).", "r²SCAN+rVV10 relaxation of a molecule in our DFT code, with the learned potential PET-MAD choosing the steps (8 atoms): 19 s on 8 vCPUs (AMD EPYC).", "r²SCAN+rVV10 single point of a molecule in our DFT code, with a search for lower electronic states (8 atoms): 18 s on 8 vCPUs (AMD EPYC).", "r²SCAN+rVV10 search for saddles and their ends in our DFT code, with the learned potential PET-MAD choosing the steps (152 atoms): 5,973 s on 16 vCPUs (AMD EPYC).", "rev-vdW-DF2 single point of a molecule in our DFT code, with a search for lower electronic states (8 atoms): 14 s on 8 vCPUs (AMD EPYC).", "RPBE single point of a molecule in our DFT code, with a search for lower electronic states (8 atoms): 9 s on 8 vCPUs (AMD EPYC).", "HSE06-D3(BJ) single point of a molecule in our DFT code, with a search for lower electronic states (8 atoms): 14 s on 8 vCPUs (AMD EPYC).", "rev-vdW-DF2 single point in our DFT code, with a search for lower electronic states (144 atoms): 280 s on 16 vCPUs (AMD EPYC).", "RPBE single point in our DFT code, with a search for lower electronic states (144 atoms): 247 s on 16 vCPUs (AMD EPYC).", "HSE06-D3(BJ) single point in our DFT code, with a search for lower electronic states (144 atoms): 33 s on one H200.", "rev-vdW-DF2 single points on 3 structures in our DFT code, with a search for lower electronic states (152 atoms): 610 s on 16 vCPUs (AMD EPYC).", "RPBE single points on 3 structures in our DFT code, with a search for lower electronic states (152 atoms): 532 s on 16 vCPUs (AMD EPYC).", "HSE06-D3(BJ) single points on 3 structures in our DFT code, with a search for lower electronic states (152 atoms): 121 s on one H200.", "r²SCAN+rVV10 force constants by finite differences in our DFT code, 4 runs (144 to 152 atoms): 1,363 to 3,151 s each on 16 vCPUs (AMD EPYC).", "r²SCAN+rVV10 force constants by finite differences in our DFT code (8 atoms): 98 s on 8 vCPUs (AMD EPYC)."]}